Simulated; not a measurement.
{"formula": "ZrCrAl6", "space_group": "P4/mmm", "property": "Bader charges", "method": {"name": "r²SCAN, with Bader's analysis of the density", "program": "our DFT code", "known_error": "In our tests on over 100 crystals, our DFT code's and VASP's mean charges of an element differed by 0.01 e in the median, and by about 0.3 e at most, in perchlorates, where our DFT code's match a calculation with all the electrons."}, "notes": ["Sites are numbered by element in the order of the structure's list, and are given only where an element's atoms differ by 0.05 e or more.", "A Bader charge is not an oxidation state: in a salt it's usually smaller, and in an alloy it also counts how the atoms share the space.", "Our own script averages the atoms' charges, and gives any maximum of the density on a bond between two like atoms of a non-metal or metalloid to those atoms.", "Electrons between the atoms, as in an electride, count as an atom's unless the density has a maximum there.", "The remaining notes are on the crystal's structure and ground state.", "r²SCAN puts the magnetic metals Cr, Fe and Co too low in energy beside many of their compounds, so one that has been made can seem unstable, most of all where that element is among its competing phases.", "r²SCAN can give a metal moments that are too large, or that the real one lacks, and can choose the wrong order."], "caution": "The crystal's structure or ground state is in some doubt; see the notes after the results.", "structure": {"cell": {"a": 3.897, "c": 8.471}, "sites": [["Zr", "1a", 0, 0, 0], ["Cr", "1d", 0.5, 0.5, 0.5], ["Al", "1b", 0, 0, 0.5], ["Al", "1c", 0.5, 0.5, 0], ["Al", "4i", 0, 0.5, 0.2634]], "relaxed_in": "r²SCAN", "starting_structure": "a guess, made by putting other elements into a structure that a learned potential had relaxed, and scaling its cell"}, "values": {"mean_charges_e": {"Zr": 0.81, "Cr": -0.19, "Al": -0.1}, "charges_of_unlike_sites_e": {"Al1": 0.23, "Al2": -0.27, "Al3": -0.15}, "mean_basin_volumes_Å3": {"Zr": 16.3, "Cr": 15.8, "Al": 16.1}}, "ground_state": {"method": "r²SCAN", "program": "our DFT code", "energy_above_hull_meV_per_atom": 29, "magnetic_order": "ferromagnetic", "kind_of_order_is_decided_in_this_method": false}, "notes_on_the_results": {"notes": ["The remaining notes are on the crystal's structure and ground state.", "The magnetic order is undecided, since the lowest states are too close to rank with confidence."]}, "run_times": {"this_property": ["Our DFT code, r²SCAN single point with Bader charges (8 atoms, 648 k-points, spin-polarised): 36 s on 4 vCPUs (AMD EPYC)."]}}